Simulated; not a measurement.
{"step": "H in the O vacancy + H on a nearby anion → the vacancy + H₂, in a cell of charge +2", "site": "a vacancy of O", "place": "1.3 Å into the amorphous Al₂O₃ from interface 1, amorphous In₃GaZn₂O₈ under amorphous Al₂O₃", "stack": "amorphous Al₂O₃ on amorphous In₃GaZn₂O₈", "series": ["the reactions of one O vacancy (at O101, a vacancy of O) in a stack of amorphous Al₂O₃ on amorphous In₃GaZn₂O₈, by the reagent", "the step H in the O vacancy + H on a nearby anion → the vacancy + H₂, in a cell of charge +2, at the O vacancy of amorphous Al₂O₃ in a stack of amorphous Al₂O₃ on amorphous In₃GaZn₂O₈, by its depth at interface 1, amorphous In₃GaZn₂O₈ under amorphous Al₂O₃", "H in the O vacancy + H on a nearby anion → the vacancy + H₂, in a cell of charge +2, at the vacancy that O101 leaves in a stack of amorphous Al₂O₃ on amorphous InGa₃Zn₂O₈, and in stacks made from the same glass, by the channel's share of In among In and Ga"], "model": "The clean cell has 270 atoms and is 11.0 × 11.0 Å in the plane. It repeats 15 Å of amorphous In₃GaZn₂O₈ and 12 Å of amorphous Al₂O₃, with no vacuum. The periodic stack has 15 Å of amorphous In₃GaZn₂O₈ and 12 Å of amorphous Al₂O₃, with two abrupt interfaces and no hydrogen. Both glasses were melted and quenched together, with walls to keep their cations from mixing, on the learned potential NEP89, and then annealed on the learned potential PET-MAD, while a restraint kept the layers from polarising along the normal. This one was chosen from 8 that r²SCAN relaxed, by their energies, gaps, built-in fields and odd coordinations. It was quenched as InGaZnO₄, and In then replaced half of the Ga, evenly in depth and on the sites with more neighbours. r²SCAN aged it by keeping whichever of 882 local disturbances lowered it, and relaxed its atoms and its period at a fixed area. The glass rearranged on that replacement, with atoms moving by up to 2.1 Å, so a site may have other neighbours than in the InGaZnO₄ stack. It is one model of many possible local structures.", "method": "Plane-wave PAW DFT in our DFT code, with waves that fade out about a cutoff of 510 eV and end at 561, the one k-point (¼, ¼, ¼) and 0.01 eV of Gaussian smearing. A model of springs sketched routes for this step, with its possible partners and the sides from which they meet. A learned potential followed those, and proposed 4 routes. The meta-GGA r²SCAN took a single point at each one's top, and relaxed the ends of the lowest 2, with all atoms free in a fixed lattice. It ran a climbing-image nudged elastic band of five inner images on 1 of them. The screened hybrid HSE06 then relaxed that route's ends and band again. The values in the double range-separated hybrid HISS are single points on HSE06's structures. A charge's periodic images are removed by this study's own solution of Komsa and Pasquarello's model for layered dielectrics. A band edge is the bulk's in the same functional, lined up by the potential in its layer. Every functional's start, top and end were solved with a search for lower electronic states. This is one step at one site of one model, and another mechanism can be lower. The energies have no vibrations, tunnelling or temperature.", "known_errors": "Against 10 measured activation energies of H₂'s reaction with dangling bonds and of the H's loss, with zero-point terms, HSE06 was 0.35 eV off on average (16% of their size). That missed our marks, but beat predicting no change between like cases. The others' mean misses were: HISS 0.36 eV (17%), r²SCAN 0.39 eV (18%). At the Si and Ge of a channel, its barriers counted from H₂ in the gas were on average 0.33 eV too low (21%), and its energies to free an H atom 0.48 eV too high (18%). Some of the measured barriers count from H₂ dissolved in the oxide, which could move that first error by 0.1 eV (6%) either way. Those are all in Si, SiGe, SiC or SiO₂, and no other material's, passivant's or step's energy was checked. In 162 cases drawn at random, a wider search from another seed found a top over 0.1 eV lower in r²SCAN for 11, by up to 1.05 eV (65% of its barrier). In 124 cases, VASP's r²SCAN barrier on the same structures differed by 0.01 eV on average (0.9%).", "notes": ["In HSE06 and r²SCAN the program warned that an end may lie above its minimum, which would make the barrier from it too low.", "In HSE06 and r²SCAN an atom over 5 Å away moves by over 0.4 Å between the ends, so the energies may include a change in the stack itself.", "In HSE06 and r²SCAN the path dips at least 0.06 eV under its start on that side of the top, so the barrier from that dip is higher."], "conventions": "The reaction energy is the end's less the start's. Each is this route's own local minimum, with the reactants or the products side by side, and their lowest form can lie well under it. Atoms keep their numbers in the clean stack, but for added ones and the site's own H, which follow those, and z runs across the layers. Each near atom is given in one periodic image, so a bond may cross the cell's edge. An IAO charge is an atom's charge in our DFT code's intrinsic atomic orbitals. This thin cell's gap is wider than the bulk's, so it can hold a carrier on atoms that it would leave in a thick layer.", "bonds_in_HSE06": {"broken": ["O137–H272", "Al141–O219", "Al151–O233", "Al164–O226", "Al178–H271"], "formed": ["O73–Al151", "O137–Al184", "O139–Al141", "H271–H272"]}, "reverse_barrier_eV": {"HSE06": 0.38, "HISS": 0.45, "r²SCAN": 0.39}, "agreement_of_the_functionals": {"spread_of_the_barrier": "0.14 eV, or 156% of HSE06's barrier", "all_give_the_reaction_energy_one_sign": true}, "paths": {"HSE06": {"distance_along_it_angstrom": [0.0, 0.72, 1.25, 1.89, 2.31, 2.84, 3.29], "uncorrected_energy_eV": [0.0, -0.01, -0.06, -0.05, -0.17, -0.2], "lengths_angstrom": {"Ga11–H271": [1.99, 1.94, 2.15, 2.57, 2.52, 2.56, 2.68], "O73–Al151": [2.98, 2.23, 1.96, 1.96, 1.96, 1.97, 1.97], "O137–Al184": [2.42, 2.4, 2.28, 2.1, 2.0, 1.96, 1.95], "O137–H272": [0.99, 0.98, 1.0, 1.28, 1.73, 2.01, 2.11], "O139–Al141": [2.65, 2.53, 2.46, 2.39, 2.34, 2.21, 2.16], "Al141–O219": [2.06, 2.13, 2.18, 2.25, 2.31, 2.49, 2.57], "Al151–O233": [1.98, 2.29, 2.56, 2.52, 2.5, 2.45, 2.42], "Al164–O226": [2.22, 2.23, 2.4, 2.6, 2.67, 2.7, 2.71], "Al164–H271": [3.18, 3.21, 3.12, 2.91, 2.92, 3.08, 3.27], "Al178–H271": [1.72, 1.73, 1.69, 1.75, 1.93, 2.08, 2.13], "H271–H272": [1.62, 1.67, 1.5, 0.95, 0.78, 0.76, 0.75]}}, "r²SCAN": {"distance_along_it_angstrom": [0.0, 0.73, 1.16, 1.85, 2.27, 2.81, 3.27], "uncorrected_energy_eV": [0.0, 0.0, -0.06, 0.08, -0.11, -0.24, -0.28], "lengths_angstrom": {"Ga11–H271": [1.99, 1.94, 2.06, 2.56, 2.51, 2.54, 2.67], "O73–Al151": [2.98, 2.22, 1.96, 1.97, 1.97, 1.97, 1.98], "O137–Al184": [2.37, 2.36, 2.28, 2.1, 2.0, 1.96, 1.95], "O137–H272": [0.99, 0.99, 1.0, 1.26, 1.71, 2.0, 2.13], "O139–Al141": [2.64, 2.51, 2.47, 2.38, 2.33, 2.21, 2.15], "Al141–O219": [2.06, 2.13, 2.17, 2.23, 2.3, 2.48, 2.57], "Al151–O233": [1.98, 2.29, 2.56, 2.51, 2.49, 2.44, 2.41], "Al164–O226": [2.25, 2.26, 2.38, 2.61, 2.67, 2.71, 2.72], "Al164–H271": [3.16, 3.19, 3.13, 2.9, 2.91, 3.07, 3.25], "Al178–H271": [1.72, 1.73, 1.71, 1.74, 1.91, 2.07, 2.13], "H271–H272": [1.6, 1.66, 1.54, 0.97, 0.78, 0.76, 0.75]}}}, "hydrogen's_vibrations_in_r²SCAN": {"moving_atoms_with_all_others_held": ["H271", "H272"], "harmonic_modes_per_cm": {"start": [622, 785, 995, 1203, 1484, 3117], "top": [252, 493, 1093, 1253, 1553, 1831], "end": [299, 378, 469, 667, 866, 4192]}, "note": "The top's unstable mode needs atoms that are held here, so it isn't among these, and the top's zero-point term keeps a mode too many.", "zero_point_energy_to_add_eV": {"barrier": {"H": -0.107, "D": -0.076}, "reverse_barrier": {"H": -0.025, "D": -0.017}, "reaction_energy": {"H": -0.083, "D": -0.059}}}, "rates": {"about": "Estimates as (kT/h) exp(−barrier/kT), with any zero-point term above, and with no entropy or tunnelling. They are for atoms that already lie as at that end, so the supply of a reactant isn't in them. A barrier under 0.15 eV has none, nor has a path with no top between its ends, or an end that is held or that lies over a dip. The isotope ratio is from the harmonic partition functions of the modes above. An error of 0.1 eV is a factor of 18 at 125 °C, and of 6 at 400 °C.", "reverse at 125 °C": {"log10_per_second": {"HSE06": 8.4, "HISS": 7.5, "r²SCAN": 8.3}, "spread_in_decades": 0.9, "rate_over_that_with_D_for_every_moving_H": 1.6}, "reverse at 400 °C": {"log10_per_second": {"HSE06": 10.5, "HISS": 10.0, "r²SCAN": 10.4}, "spread_in_decades": 0.5, "rate_over_that_with_D_for_every_moving_H": 1.5}}, "electrons_in_HSE06": {"gap of amorphous In₃GaZn₂O₈, eV": 2.26, "start": {"iao_charges": {"H271": -0.25, "H272": 0.38, "Al178": 1.19, "Al164": 1.35, "Ga11": 1.07, "O137": -0.74}}, "top": {"iao_charges": {"H271": -0.19, "H272": 0.26, "Al178": 1.24, "Al164": 1.37, "Ga11": 1.12, "O137": -0.8}}, "end": {"iao_charges": {"H271": 0.05, "H272": 0.05, "Al178": 1.32, "Al164": 1.36, "Ga11": 1.11, "O137": -0.89}}}, "ends_in_HSE06": {"start": [{"atom": "H271", "bonds_angstrom": {"Al178": 1.715}}, {"atom": "H272", "bonds_angstrom": {"O137": 0.986}}, {"atom": "Al178", "bonds_angstrom": {"H271": 1.715, "O262": 1.769, "O122": 1.803, "O264": 1.813, "O199": 2.047}}, {"atom": "Al164", "bonds_angstrom": {"O215": 1.733, "O240": 1.774, "O137": 1.84, "O202": 1.85, "O226": 2.223}}, {"atom": "Ga11", "bonds_angstrom": {"O193": 1.835, "O106": 1.881, "O264": 1.935, "O216": 1.945}, "bond_angles_degrees": [80.5, 96.9, 100.4, 100.8, 119.3, 159.3]}, {"atom": "O137", "bonds_angstrom": {"H272": 0.986, "Al164": 1.84, "Al145": 1.933}, "bond_angles_degrees": [94.9, 98.0, 142.7]}], "end": [{"atom": "H271", "bonds_angstrom": {"H272": 0.755}}, {"atom": "H272", "bonds_angstrom": {"H271": 0.755}}, {"atom": "Al178", "bonds_angstrom": {"O262": 1.737, "O264": 1.787, "O122": 1.799, "O199": 1.846}, "bond_angles_degrees": [87.9, 95.0, 95.2, 104.4, 126.1, 153.2]}, {"atom": "Al164", "bonds_angstrom": {"O137": 1.729, "O215": 1.746, "O240": 1.781, "O202": 1.902}, "bond_angles_degrees": [88.1, 108.0, 108.3, 116.2, 117.1, 118.2]}, {"atom": "Ga11", "bonds_angstrom": {"O193": 1.799, "O264": 1.863, "O106": 1.864, "O216": 1.886}, "bond_angles_degrees": [82.6, 102.9, 104.4, 106.8, 124.6, 137.1]}, {"atom": "O137", "bonds_angstrom": {"Al164": 1.729, "Al145": 1.811, "Al184": 1.953}, "bond_angles_degrees": [99.4, 123.3, 136.3]}]}, "near_atoms_in_HSE06_angstrom": {"start": {"H272": [0.03, 0.32, 0.24], "H271": [0.67, -0.21, -1.15], "O137": [-0.49, 0.72, 0.98], "Al178": [1.59, -1.56, -0.63], "O199": [1.66, -0.76, 1.26], "Al164": [-0.74, 2.33, 0.14], "Al145": [0.45, -0.12, 2.44], "Al184": [-2.36, -0.79, 1.29], "O215": [0.96, 2.63, 0.01], "O61": [-2.61, -0.69, -0.54], "O240": [-1.88, 1.84, -1.13], "O262": [0.78, -2.94, 0.13], "O211": [-1.22, -0.89, 2.71], "O264": [1.62, -1.99, -2.39], "O216": [0.81, 1.69, -3.03], "Ga11": [1.29, -0.2, -3.04], "Al183": [3.35, -0.34, 0.89], "O221": [-3.28, 0.78, 1.32], "O122": [3.38, -1.39, -0.51], "Zn47": [-0.97, 2.34, -2.92], "O71": [1.24, 1.08, 3.55], "O202": [-2.04, 3.4, 0.91], "O259": [-1.62, -3.39, -1.71], "O219": [0.94, -1.39, 3.74], "O106": [3.01, 0.56, -2.86], "O226": [-0.7, 3.94, -1.39], "Al192": [1.06, 4.18, -1.0], "O233": [-0.22, -3.48, 2.78], "Al153": [-2.72, 3.51, -1.01], "Al179": [2.51, 2.26, -3.08], "Al141": [-0.93, -2.21, 3.95], "Al157": [1.81, -4.47, 0.13], "O193": [0.7, -0.68, -4.71], "O115": [3.29, -4.17, -0.79], "Al151": [0.03, -5.08, 3.92], "O139": [-1.17, -4.56, 5.17], "O73": [0.27, 4.65, 6.6]}, "top, those over 0.1 Å from the start": {"H272": [0.0, 0.0, 0.0], "H271": [0.36, -0.3, -0.83], "O137": [-0.58, 0.5, 1.03], "Al178": [1.56, -1.53, -0.5], "Al164": [-0.79, 2.12, 0.31], "Al184": [-2.26, -0.74, 1.3], "O215": [0.86, 2.61, 0.09], "O211": [-1.27, -0.93, 2.86], "O264": [1.49, -1.83, -2.3], "O216": [0.84, 1.6, -2.95], "Ga11": [1.37, -0.2, -3.2], "O106": [3.07, 0.55, -2.94], "O226": [-0.73, 3.98, -1.5], "Al141": [-1.01, -2.36, 3.99], "O193": [0.73, -0.68, -4.81], "Al151": [0.17, -5.33, 4.35], "O139": [-1.2, -4.41, 5.2], "O73": [4.92, 6.15]}, "end, those over 0.1 Å from the start": {"H272": [-0.07, -0.3, -0.56], "H271": [-0.18, -0.77, -1.14], "O137": [-0.73, 0.56, 1.25], "Al178": [1.65, -1.61, -0.46], "O199": [1.63, -0.66, 1.12], "Al164": [-0.8, 2.06, 0.38], "Al145": [0.38, -0.19, 2.46], "Al184": [-2.23, -0.68, 1.36], "O215": [0.84, 2.58, 0.08], "O211": [-1.29, -1.05, 2.94], "O264": [1.49, -1.77, -2.23], "O216": [0.87, 1.6, -2.92], "Ga11": [1.42, -0.18, -3.21], "O219": [1.15, -1.37, 3.65], "O106": [3.11, 0.55, -2.95], "O226": [-0.74, 3.99, -1.52], "Al192": [0.95, 4.13, -0.96], "Al153": [-2.62, 3.54, -0.97], "Al141": [-1.11, -2.52, 4.04], "O193": [0.76, -0.67, -4.81], "Al151": [0.15, -5.31, 4.32], "O139": [-1.22, -4.35, 5.17], "O73": [0.33, 4.94, 6.14]}}, "run_times": ["r²SCAN relaxation in our DFT code (270 atoms): 64 s on 16 vCPUs (AMD EPYC).", "r²SCAN single point with a search for lower states in our DFT code, 4 runs (270 to 271 atoms): 129 to 270 s each on 16 vCPUs (AMD EPYC, Intel Xeon).", "sketches of the reaction's routes from a model of springs: 4 s on 2 vCPUs (AMD EPYC).", "searches for saddles and their ends with a learned potential, and not DFT (271 atoms): 85 s on one shared H100.", "r²SCAN single point in our DFT code, 4 runs (271 atoms): 55 to 66 s each on 16 vCPUs (AMD EPYC).", "r²SCAN relaxation of a reaction's end in our DFT code, 4 runs (271 atoms): 112 to 250 s each on 16 vCPUs (AMD EPYC).", "r²SCAN elastic band in our DFT code (271 atoms): 1,620 s on 16 vCPUs (AMD EPYC).", "HSE06 relaxation in our DFT code (270 atoms): 32 s on one H200.", "HSE06 single point with a search for lower states in our DFT code (270 atoms): 598 s on 32 vCPUs (AMD EPYC).", "HSE06 relaxation of a reaction's end in our DFT code, 2 runs (271 atoms): 16 to 20 s each on one H200.", "HSE06 elastic band in our DFT code (271 atoms): 114 s on one H200.", "HSE06 single point with a search for lower states in our DFT code, 3 runs (271 atoms): 36 to 43 s each on one H200.", "HISS single point with a search for lower states in our DFT code, 3 runs (271 atoms): 64 to 89 s each on one H200.", "HISS single point with a search for lower states in our DFT code (270 atoms): 909 s on 32 vCPUs (Intel Xeon).", "r²SCAN displacements of hydrogen in our DFT code, 3 runs (271 atoms): 325 to 792 s each on 16 vCPUs (AMD EPYC, Intel Xeon)."]}